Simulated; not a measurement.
{"formula": "La3MnGa5O14", "space_group": "P321", "property": "relaxed structure and formation energy", "method": {"name": "r²SCAN+U (U = 1.7 eV on Mn)", "program": "dft", "known_error": "On oxides and halides with a U in our tests, it missed measured formation enthalpies by 0.03 eV per atom and volumes by 1% on average. Its competing phases and elements may have used any of our builds. Put on one zero, their energies agreed within 0.13 meV per atom in nine of ten, but about one magnetic run in fifty ended in another state."}, "notes": ["A learned potential took the relaxation's first steps, and DFT finished it. No distortion of lower symmetry was looked for, except any that an order of spins or orbitals brings, so the crystal may be unstable against one.", "The hull is built from a list of measured and predicted phases of these elements, in the same method. Most of those were relaxed by a learned potential and then loosely by DFT, which in a few left the potential's cell as it was.", "The energies of the metals with a U, and of O₂, F₂ and Cl₂, each have a shift that is fitted to measured formation enthalpies.", "A label such as Ga1 counts that element's sites, in the structure's order.", "Our list of phases has no other structure of this formula, so none was compared.", "Its gap is called direct or indirect in the zone of the magnetic cell, which is twice as large as the crystal's primitive cell and folds its bands.", "In our tests on oxides, the gap in r²SCAN with a U missed measured ones by 0.5 eV on average, and was about as often too wide as too narrow.", "r²SCAN+U can choose the wrong magnetic order, or give one to a crystal that really has none."], "structure": {"cell": {"a": 8.22, "c": 5.08}, "sites": [["La", "3e", 0.4203, 0, 0], ["Mn", "1a", 0, 0, 0], ["Ga", "2d", "1/3", "2/3", 0.4688], ["Ga", "3f", 0.7631, 0, 0.5], ["O", "2d", "1/3", "2/3", 0.8233], ["O", "6g", 0.0773, 0.2122, 0.7702], ["O", "6g", 0.1487, 0.6942, 0.3055]], "relaxed_in": "r²SCAN+U (U = 1.7 eV on Mn)", "before_relaxation": {"source": "a guess, made by putting other elements into another crystal's structure, and relaxing or resizing it with learned potentials", "space_group": "P321", "cell": {"a": 8.221, "c": 5.082}, "sites": [["La", "3e", 0.4208, 0, 0], ["Mn", "1a", 0, 0, 0], ["Ga", "2d", "1/3", "2/3", 0.4677], ["Ga", "3f", 0.7638, 0, 0.5], ["O", "2d", "1/3", "2/3", 0.8232], ["O", "6g", 0.0765, 0.2116, 0.7715], ["O", "6g", 0.1482, 0.6941, 0.3038]]}}, "values": {"formation_energy_eV_per_atom": -2.724, "energy_above_hull_meV_per_atom": 0, "band_gap_eV": 2.96, "gap_is_direct": false, "least_direct_gap_eV": 2.99, "density_g_per_cm3": 5.83, "volume_Å3_per_atom": 12.92, "magnetic_order": "antiferromagnetic", "kind_of_order_is_decided_in_this_method": true, "net_moment_μB_per_formula_unit": 0.0, "dimensions_of_bonding": 3, "is_polar": false, "nearest_neighbours_Å": {"Ga–O": 1.8, "Mn–O": 1.92, "La–O": 2.4}, "neighbours": {"La": "8 O at 2.40 to 2.85 Å", "Mn": "6 O at 1.92 Å [MnO₆ octahedron, angles 84 to 104°]", "Ga1": "4 O (1 at 1.80 and 3 at 1.84 Å) [GaO₄ tetrahedron, angles 101 to 117°]", "Ga2": "6 O (2 at 1.84, 2 at 1.87 and 2 at 2.66 Å)", "O1": "1 Ga at 1.80 Å and 3 La at 2.62 Å", "O2": "2 Ga at 1.84 and 2.66 Å, 1 Mn at 1.92 Å and 1 La at 2.40 Å", "O3": "2 Ga at 1.84 and 1.87 Å (120° apart) and 2 La at 2.49 and 2.85 Å"}, "shortest_distances_of_other_pairs_Å": {"Mn–Ga": 3.2, "Ga–Ga": 3.21, "La–Ga": 3.43, "La–Mn": 3.46}, "lowest_mixture_of_other_formulas": [{"formula": "La3Ga5O12", "space_group": "Ia-3d", "share_of_atoms": 0.58, "formation_energy_eV_per_atom": -2.836, "structure_is_from": "the Materials Project"}, {"formula": "LaMnGaO5", "space_group": "Pbam", "share_of_atoms": 0.348, "formation_energy_eV_per_atom": -2.649, "structure_is_by_analogy": true}, {"formula": "Ga2O3", "space_group": "C2/m", "share_of_atoms": 0.072, "formation_energy_eV_per_atom": -2.176, "structure_is_from": "the Materials Project"}], "energy_above_that_mixture_meV_per_atom": -1}, "notes_on_the_results": {"notes": ["Through its 8 O, La shares edges with 4 La, 1 Mn and 4 Ga, and corners with 6 Ga. Through its 6 O, Mn shares edges with 3 La and 6 Ga. Through its 4 O, Ga1 shares edges with 3 La, and corners with 3 La and 3 Ga (Ga–O–Ga 120°). Through its 6 O, Ga2 shares edges with 2 La, 2 Mn and 2 Ga, and corners with 4 La and 2 Ga (Ga–O–Ga 120°).", "The formation energy is relative to double hcp La, Mn's fitted energy, α-Ga and O₂'s fitted energy.", "The relaxed crystal is itself among the listed phases, one built by analogy with a form of La₃Ga₅TiO₁₄.", "Occupations of the d shells' natural orbitals, out of 1 for each spin, with U = 1.7 eV on Mn: Mn, majority 0.99 × 3, 0.49 × 2 and minority 0.32 × 2, 0.12 × 2, 0.11."]}, "run_times": {"relaxation_and_ground_state": ["The learned potential PET-OMat, first guess at the structure, which DFT may not use (23 atoms): 13 s on 4 vCPUs (AMD EPYC).", "r²SCAN+U single point, 3 runs (23 atoms, spin-polarised): from 34 s (36 k-points) to 41 s (48 k-points, light settings) on 4 vCPUs (AMD EPYC), summing to 1.9 min.", "r²SCAN+U single point, 6 runs (spin-polarised): from 13 s (46 atoms, 18 k-points, light settings) to 48 s (46 atoms, 100 k-points) on 16 vCPUs (AMD EPYC), summing to 2.6 min.", "r²SCAN+U relaxation (23 atoms, 36 k-points, spin-polarised, 6 steps): 19 s on 16 vCPUs (AMD EPYC).", "r²SCAN+U single point (23 atoms, 36 k-points, light settings): 24 s on 4 vCPUs (AMD EPYC).", "r²SCAN+U single point with band energies, 2 runs (46 atoms, 100 k-points, spin-polarised): 63 s (bands at 22 k-points) and 85 s (bands at 35 k-points) on 16 vCPUs (AMD EPYC).", "Together these used 97 vCPU-minutes."]}}